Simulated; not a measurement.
{"formula": "Cu2O(SO4)", "space_group": "C2/m", "property": "relaxed structure and ground state", "method": {"name": "LAK", "program": "VASP 6.6.1", "in_general": "The crystal is relaxed with density functional theory in VASP, a plane-wave PAW code, using LAK, a meta-GGA functional, with spin. DFT starts from a learned potential's guess (PET-MAD or PET-OMat) where that lies near the starting structure, and from the starting structure too where the guess goes far. A few collinear magnetic orders are tried wherever a moment survives, and the relaxation keeps the starting symmetry unless such an order lowers it. All this is at 0 K, for perfectly ordered crystals, without zero-point energy, spin–orbit coupling, a Hubbard U or long-range dispersion forces. VASP gives the energies, forces and stresses, and our own optimiser moves the atoms and the cell, with the stress corrected for the finite cutoff."}, "structure": {"cell": {"a": 9.424, "b": 6.381, "c": 7.678, "beta": 122.36}, "sites": [["Cu", "4e", 0.25, 0.25, 0], ["Cu", "4i", 0.0745, 0, 0.2212], ["S", "4i", 0.4006, 0, 0.6827], ["O", "4i", 0.1492, 0, 0.0182], ["O", "4i", 0.3011, 0, 0.4559], ["O", "4i", 0.2973, 0, 0.7716], ["O", "8j", 0.0115, 0.3099, 0.75]], "relaxed_in": "LAK", "starting_structure": "a measured one from the Crystallography Open Database", "before_relaxation": {"space_group": "C2/m", "cell": {"a": 9.37, "b": 6.319, "c": 7.639, "beta": 122.34}, "sites": [["Cu", "4e", 0.25, 0.25, 0], ["Cu", "4i", 0.0721, 0, 0.2182], ["S", "4i", 0.3976, 0, 0.6843], ["O", "4i", 0.1514, 0, 0.0217], ["O", "4i", 0.2947, 0, 0.4593], ["O", "4i", 0.2962, 0, 0.7768], ["O", "8j", 0.0084, 0.3094, 0.7502]]}}, "values": {"volume_Å3_per_atom": 12.19, "density_g_per_cm3": 4.07, "formation_energy_eV_per_atom": -1.21, "band_gap_eV": 1.17, "least_direct_gap_eV": 1.23, "magnetic_order": "ferrimagnetic", "net_spin_moment_μB_per_formula_unit": 1.0, "largest_atomic_spin_moment_μB": 0.7}, "measured": ["Measured at an unlisted temperature: a = 9.370 Å, b = 6.319 Å, c = 7.639 Å and β = 122.34° (Effenberger, Monatshefte für Chemie - Chemical Monthly, 1985; COD 9009694). The relaxed volume is 2.1% larger. In the measured cell, the relaxed fractional coordinates put every atom within 0.08 Å of its measured place."], "notes_on_the_results": {"notes": ["Relaxed Cu₂O(SO₄): space group C2/m, 16 atoms in the primitive cell, 12.19 Å³ per atom, 4.07 g/cm³", "Neighbours: Cu1 has 6 O (2 at 1.90, 2 at 2.07 and 2 at 2.58 Å) [CuO₆ octahedron, uneven bonds, angles 79 to 101°]. Cu2 has 5 O (2 at 1.92, 1 at 2.02 and 2 at 2.19 Å) [distorted CuO₅ trigonal bipyramid]. S has 4 O (1 at 1.46, 1 at 1.47 and 2 at 1.50 Å). O1 has 4 Cu (2 at 1.90, 1 at 1.92 and 1 at 2.02 Å). O2 has 1 S at 1.47 Å and 1 Cu at 1.92 Å (S–O–Cu 143°). O3 has 1 S at 1.46 Å and 2 Cu at 2.58 Å. O4 has 1 S at 1.50 Å and 2 Cu at 2.07 and 2.19 Å. The shortest Cu–Cu distance is 2.90 Å.", "Formation energy: −1.210 eV per atom, from fcc Cu (space group Fm-3m), orthorhombic S₈ (space group Fddd) and O₂ molecules.", "Magnetism: undecided, since the lowest states are too close to rank with confidence. One has opposed spins and no net moment, and the results here are for another, which is ferrimagnetic, with a net moment of 1.00 μB per formula unit (μ₀M = 0.120 T). Spins are parallel out to 2.90 Å, and opposed in half of the Cu1–Cu2 pairs at 3.04 Å and in all of the Cu1–Cu1 pairs at 3.19 Å. The moments within atomic spheres, whose radii are about 0.4 of each atom's shortest bond and so grow with it, are Cu1 ±0.70; Cu2 0.69; O1 0.19; O4 0.06 and −0.02 μB.", "No state is clearly lower than this one, of those found from 16 collinear starts. On the structure relaxed from parallel spins, rougher runs with fewer k-points give the states these energies in meV per Cu, by the share of pairs that are opposed: none of Cu2–Cu2 at 2.92 Å, half of Cu1–Cu2 at 3.02 Å, none of Cu1–Cu1 at 4.72 Å and all of Cu2–Cu2 at 4.94 Å, −2.5; none of Cu2–Cu2 at 2.92 Å, half of Cu1–Cu2 at 3.02 Å, none of Cu1–Cu1 at 4.72 Å and none of Cu2–Cu2 at 4.94 Å, −2.4; this order (none of Cu2–Cu2 at 2.92 Å, half of Cu1–Cu2 at 3.02 Å, all of Cu1–Cu1 at 4.72 Å and none of Cu2–Cu2 at 4.94 Å), −1.5; parallel, 0; all of Cu2–Cu2 at 2.92 Å, 3/4 of Cu1–Cu2 at 3.02 Å, half of Cu1–Cu1 at 4.72 Å and half of Cu2–Cu2 at 4.94 Å, +1.2. With each relaxed and with the full k-points, this state lies 4.9 meV per Cu below parallel spins. The gap depends on the order: in LAK and on the same k-points, the other state, with opposed spins and no net moment, has a gap that is 0.16 eV wider. The list leaves out further states, from −0.9 up.", "This order strains the crystal by up to 0.5% and shifts atoms by up to 0.04 Å, which is averaged out in the structure above. Before that averaging, Cu2 has 5 O at 1.92 to 2.23 Å.", "Band gap (LAK): 1.17 eV, indirect, from a point near k = (0.12, 0.69, 0.01) to the zone-boundary point k = (1, 0, 0). Both edges belong to the minority spin. The least direct gap within one spin is 1.23 eV, at a point near k = (0.6, 0.4, −0.08). Here k is in the reciprocal axes of the conventional cell."]}, "run_times": {"this_calculation": ["VASP, LAK single point, 6 runs (16 atoms, light settings): from 2.9 min (48 k-points) to 5.5 min (48 k-points, spin-polarised) on 4 vCPUs (AMD EPYC), summing to 26 min.", "VASP, LAK single point, 16 runs (spin-polarised): from 2.2 min (16 atoms, 48 k-points, light settings) to 17 min (32 atoms, 60 k-points) on 16 vCPUs (AMD EPYC), summing to 1.8 h.", "The learned potential PET-OMat, finite-difference Hessian to precondition DFT's relaxation, 3 runs: from 8 s (16 atoms) to 16 s (32 atoms) on 4 vCPUs, summing to 37 s.", "VASP, LAK relaxation, 3 runs (spin-polarised): from 14 min (16 atoms, 48 k-points, 6 steps) to 37 min (32 atoms, 18 k-points, 8 steps) on 16 vCPUs (AMD EPYC), summing to 69 min.", "VASP, LAK single point with band energies (16 atoms, 120 k-points, bands at 264 k-points, spin-polarised): 13 min on 32 vCPUs (AMD EPYC).", "Together these used 56 vCPU-hours."]}}